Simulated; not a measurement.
{"formula": "MgZr4Au5", "space_group": "P4/mmm", "property": "electric field gradients and quadrupole couplings", "method": {"name": "r²SCAN", "program": "dft", "known_error": "These runs use the DFT code's usual PAW data, as the ground state did."}, "notes": ["The gradients are for atoms at rest. Vzz is the tensor's principal value of largest size. A coupling is the size of eQVzz/h, for the isotope's tabulated quadrupole moment Q (Stone, IAEA, INDC(NDS)-0833, 2021). A site's number counts its element's sites in the structure's order.", "Spin–orbit coupling is left out, which can move the gradients at and beside Au. In our tests it moved some heavy elements' by next to nothing, and Bi's in Bi₂Se₃ by over half.", "The gradients are those of the magnetic state, whose order, uneven filling of the orbitals or slight distortion can give a site a gradient or an asymmetry that the structure's symmetry forbids. Where it makes a site's atoms differ, the largest is given. An NQR line leaves out the hyperfine field of that order, which would split it."], "caution": "Some of these results are doubtful; see the notes after them.", "structure": {"cell": {"a": 3.16, "c": 19.319}, "sites": [["Mg", "1a", 0, 0, 0], ["Zr", "2g", 0, 0, 0.1912], ["Zr", "2g", 0, 0, 0.3969], ["Au", "1d", 0.5, 0.5, 0.5], ["Au", "2h", 0.5, 0.5, 0.0905], ["Au", "2h", 0.5, 0.5, 0.2939]], "relaxed_in": "r²SCAN", "starting_structure": "a calculated one from the Alexandria database"}, "values": {"sites": {"Mg": {"Vzz_1e21_V_per_m2": 0.34, "asymmetry": 0.0, "isotope": "25Mg", "quadrupole_coupling_size_MHz": 1.65, "highest_NQR_line_MHz": 0.495}, "Zr1": {"Vzz_1e21_V_per_m2": 1.77, "asymmetry": 0.0, "isotope": "91Zr", "quadrupole_coupling_size_MHz": 7.55, "highest_NQR_line_MHz": 2.27}, "Zr2": {"Vzz_1e21_V_per_m2": 2.48, "asymmetry": 0.0, "isotope": "91Zr", "quadrupole_coupling_size_MHz": 10.6, "highest_NQR_line_MHz": 3.17}, "Au1": {"Vzz_1e21_V_per_m2": -20.9, "asymmetry": 0.0, "Vzz_axis": "along c", "isotope": "197Au", "quadrupole_coupling_size_MHz": 277, "highest_NQR_line_MHz": 139}, "Au2": {"Vzz_1e21_V_per_m2": -5.62, "asymmetry": 0.0, "Vzz_axis": "along c", "isotope": "197Au", "quadrupole_coupling_size_MHz": 74.3, "highest_NQR_line_MHz": 37.2}, "Au3": {"Vzz_1e21_V_per_m2": -22.3, "asymmetry": 0.0, "Vzz_axis": "along c", "isotope": "197Au", "quadrupole_coupling_size_MHz": 294, "highest_NQR_line_MHz": 147}}}, "ground_state": {"method": "r²SCAN", "program": "dft", "energy_above_hull_meV_per_atom": 69, "magnetic_order": "ferrimagnetic"}, "notes_on_the_results": {"notes": ["At Au2, a coarser mesh of k-points changes the gradient by 6%.", "By Löwdin's projections in the DFT code, Au1's d orbitals hold 9.55 electrons, and dxy + dx²−y² − (dxz + dyz)/2 − dz² is +0.04, with z along the axis of Vzz; Au2's d orbitals hold 9.69 electrons, and dxy + dx²−y² − (dxz + dyz)/2 − dz² is +0.02, with z along the axis of Vzz; Au3's d orbitals hold 9.55 electrons, and dxy + dx²−y² − (dxz + dyz)/2 − dz² is +0.05, with z along the axis of Vzz. These counts move charge from anions to cations, so they compare only between sites with like neighbours, and to about 0.03 electron. A positive imbalance makes Vzz more positive, but uneven p orbitals, which aren't counted, often outweigh it.", "The gradient at Au1, Au2 and Au3 is less sure than the known error says. Those of linear gold(I) were 11 to 38% too small, and those of square-planar gold(III) up to 1.9 mm/s off, most of all where the measured one is near zero.", "At Mg, Zr1 and Zr2, a coarser mesh of k-points may change the gradient by up to a quarter, or by 0.04 × 10²¹ V/m² where it is small.", "The remaining notes are on the crystal's structure and ground state.", "Its opposed Zr moments are equal, as in an antiferromagnet, and it counts as ferrimagnetic only because no symmetry relates their sites. DFT often gives a metal weak moments that the real one lacks, so this one's may not be real."]}, "run_times": {"this_property": ["r²SCAN single point with electric field gradients (10 atoms, 1,944 k-points, spin-polarised): 68 s on 16 vCPUs (Intel Xeon).", "r²SCAN single point with electric field gradients on a coarser k-mesh as a check (10 atoms, 968 k-points, spin-polarised): 5.8 min on 4 vCPUs (Intel Xeon).", "r²SCAN single point (10 atoms, 484 k-points, spin-polarised): 44 s on 16 vCPUs (AMD EPYC).", "Together these used 53 vCPU-minutes."]}}